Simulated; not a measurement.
{"formula": "Ba5OSe4", "space_group": "I4", "property": "phonon spectrum", "method": {"name": "harmonic phonons by finite displacements in r²SCAN+rVV10", "program": "The DFT code for the forces and phonopy 4.13 for the interpolation, with our own scripts for the force constants and sums", "known_error": "In our tests of r²SCAN on insulators without moments, the highest optical frequency at Γ, without any longitudinal shift, was typically 1.3% from the measured one (91 crystals) and the entropy at 298 K 1.2% (62), with nine in ten within about 6 and 4%, but one soft polar mode was 30% too low."}, "notes": ["The force constants are from frozen waves at 4 distinct wavevectors, on a superlattice that is at least 13 Å across.", "The LO–TO splitting is from Born charges and ε∞ found by perturbation theory with r²SCAN.", "The optical frequencies at Γ are without the shift of the longitudinal modes.", "The sums over the modes are given whether or not the crystal survives to each temperature, and leave out anharmonicity and thermal expansion.", "An instability between the calculated wavevectors could be missed, as could a weak one to a uniform strain.", "The Debye temperature is that of a Debye spectrum with the same mean frequency, and can lie far from the usual one, which rests on the sound waves.", "The dispersion's lines are in the reciprocal axes of the conventional cell, and run from Γ up to the wave that doubles the primitive cell. A point with * is interpolated, which is least sure for the lowest branches, and can make a real mode imaginary. At ζ = 0 the longitudinal modes have their shift for that direction.", "Wavevectors q are in the reciprocal axes of the conventional cell. After ≡ comes the shortest equivalent one.", "The remaining notes are on the crystal's structure and ground state.", "The gap in r²SCAN+rVV10 is typically 20 to 30% too narrow, by our tests."], "structure": {"cell": {"a": 10.071, "c": 6.557}, "sites": [["Ba", "2a", 0, 0, 0], ["Ba", "8c", 0.0894, 0.2741, 0.4414], ["O", "2a", 0, 0, 0.3828], ["Se", "8c", 0.093, 0.3008, 0.9374]], "relaxed_in": "r²SCAN+rVV10", "starting_structure": "a calculated one from the Alexandria database"}, "values": {"has_imaginary_modes": false, "highest_frequency_cm-1": 316, "optical_frequencies_at_gamma_cm-1": [41, 42, 42, 63, 67, 67, 79, 82, 93, 93, 97, 101, 107, 114, 114, 118, 119, 123, 123, 123, 142, 144, 144, 146, 172, 172, 267], "highest_longitudinal_frequency_at_gamma_cm-1": 301, "frequencies_at_zone_boundary_cm-1": {"q = (1/2, 0, 1/2)": [33, 38, 40, 48, 55, 65, 69, 70, 79, 82, 86, 92, 98, 102, 105, 106, 108, 109, 114, 117, 124, 127, 136, 139, 147, 150, 163, 177, 183, 313], "q = (1/2, 1/2, 0)": [34, 38, 39, 40, 54, 55, 62, 65, 67, 76, 76, 84, 86, 91, 96, 109, 112, 116, 118, 118, 120, 125, 125, 139, 143, 150, 168, 172, 216, 267], "q = (0, 0, 1) ≡ (1, 0, 0)": [39, 39, 43, 46, 46, 47, 58, 58, 60, 62, 79, 83, 83, 90, 104, 105, 112, 112, 120, 120, 120, 127, 136, 140, 144, 144, 159, 191, 191, 269]}, "dispersion_cm-1": {"(ζ, 0, 0)": {"ζ = 0": [0, 0, 0, 41, 42, 63, 67, 67, 75, 79, 82, 93, 97, 98, 101, 107, 114, 118, 119, 120, 123, 123, 126, 142, 144, 146, 156, 172, 225, 267], "ζ = 1/2*": [27, 29, 36, 46, 48, 59, 61, 65, 66, 70, 75, 84, 91, 98, 103, 104, 110, 114, 118, 121, 121, 126, 127, 136, 148, 149, 155, 183, 213, 268], "ζ = 1": [39, 39, 43, 46, 46, 47, 58, 58, 60, 62, 79, 83, 83, 90, 104, 105, 112, 112, 120, 120, 120, 127, 136, 140, 144, 144, 159, 191, 191, 269]}, "(ζ, ζ, 0)": {"ζ = 0": [0, 0, 0, 41, 42, 63, 67, 67, 75, 79, 82, 93, 97, 98, 101, 107, 114, 118, 119, 120, 123, 123, 126, 142, 144, 146, 156, 172, 225, 267], "ζ = 1/4*": [20, 25, 37, 45, 48, 53, 60, 68, 70, 74, 82, 85, 90, 97, 100, 107, 113, 117, 118, 120, 121, 124, 125, 141, 144, 148, 162, 171, 221, 267], "ζ = 1/2": [34, 38, 39, 40, 54, 55, 62, 65, 67, 76, 76, 84, 86, 91, 96, 109, 112, 116, 118, 118, 120, 125, 125, 139, 143, 150, 168, 172, 216, 267]}, "(0, 0, ζ)": {"ζ = 0": [0, 0, 0, 41, 42, 42, 63, 67, 67, 79, 83, 93, 93, 100, 101, 107, 114, 114, 118, 123, 123, 123, 142, 144, 144, 144, 162, 172, 172, 301], "ζ = 1/2*": [29, 31, 44, 44, 47, 49, 75, 76, 80, 80, 85, 100, 100, 100, 105, 108, 108, 109, 112, 122, 125, 136, 136, 142, 142, 149, 155, 176, 180, 315], "ζ = 1": [39, 39, 43, 46, 46, 47, 58, 58, 60, 62, 79, 83, 83, 90, 104, 105, 112, 112, 120, 120, 120, 127, 136, 140, 144, 144, 159, 191, 191, 269]}}, "density_of_states": {"bin_width_cm-1": 20, "percent_of_modes": [0, 7, 12, 14, 13, 20, 12, 10, 4, 3, 1, 0, 0, 1, 1, 1]}, "mean_frequency_cm-1": 107, "mean_frequency_by_element_cm-1": {"Ba": 85, "O": 191, "Se": 113}, "debye_temperature_of_the_mean_frequency_K": 206, "widest_gap_cm-1": 42, "branch_groups": [{"branches": 29, "range_cm-1": [0, 225], "kinetic_energy_percent": {"Ba": 51, "Se": 41}}, {"branches": 1, "range_cm-1": [267, 316], "kinetic_energy_percent": {"O": 92}}], "zero_point_energy_meV_per_atom": 19.9, "vibrational_free_energy_meV_per_atom": {"50 K": 18, "100 K": 11, "200 K": -18, "298 K": -60, "600 K": -230, "1000 K": -516}, "vibrational_entropy_J_per_K_mol_atoms": {"50 K": 8.3, "100 K": 20.0, "200 K": 35.3, "298 K": 44.9, "600 K": 62.1, "1000 K": 74.8}, "isochoric_heat_capacity_J_per_K_mol_atoms": {"50 K": 13.0, "100 K": 20.2, "200 K": 23.5, "298 K": 24.3, "600 K": 24.8, "1000 K": 24.9}, "isochoric_specific_heat_at_298_K_J_per_g_K": 0.238, "mean_on_site_force_constant_N_per_m": {"Ba": 72, "O": 41, "Se": 65}, "rms_displacement_along_one_axis_at_298_K_Å": {"Ba": 0.123, "O": 0.193, "Se": 0.11}, "rms_displacement_along_one_axis_at_0_K_Å": {"Ba": 0.043, "O": 0.087, "Se": 0.046}, "rms_displacement_by_axis_at_298_K_Å": {"Ba": {"c": 0.111, "perpendicular to c": 0.129}, "O": {"c": 0.129, "perpendicular to c": 0.218}, "Se": {"c": 0.113, "perpendicular to c": 0.109}}}, "ground_state": {"method": "r²SCAN+rVV10", "program": "dft", "energy_above_hull_meV_per_atom": 85, "magnetic_order": "none"}, "notes_on_the_results": {"notes": ["The zone's boundary is listed only where a wave doubles the cell. The softest mode there has 90% of its kinetic energy on Ba, and moves the atoms mostly perpendicular to c. O moves furthest."]}, "run_times": {"this_property": ["r²SCAN+rVV10 single point, 72 runs: from 13 s (10 atoms, 128 k-points) to 47 s (20 atoms, 64 k-points) on 16 vCPUs (AMD EPYC), summing to 32 min.", "r²SCAN DFPT permittivity and Born charges with their ground state (10 atoms, 45 k-points, further k-points of its own for the field's response): 29 s on 16 vCPUs (AMD EPYC).", "phonopy, phonon spectrum and thermal properties from given force constants (10 atoms): 3 s on 4 vCPUs (AMD EPYC).", "phonopy, phonon density of states from given force constants (10 atoms): 2 s on 4 vCPUs (AMD EPYC).", "phonopy, phonon dispersion from given force constants (10 atoms): 2 s on 4 vCPUs (AMD EPYC).", "Together these used 8.6 vCPU-hours."]}}